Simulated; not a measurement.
{"formula": "Gd2HfO5", "space_group": "Pnma", "property": "phonon spectrum", "method": {"name": "harmonic phonons by finite displacements in r²SCAN", "program": "The DFT code for the forces and phonopy 4.13 for the interpolation, with our own scripts for the force constants and sums", "known_error": "In our tests of r²SCAN on magnetic insulators, mostly with a U, the highest optical frequency at Γ, without any longitudinal shift, was typically 1% from the measured one and at worst 35% (17 crystals), and the entropy, which lacks the spins' part, up to 22% too low (4)."}, "notes": ["The force constants are from frozen waves at 12 distinct wavevectors, on a superlattice that is at least 15 Å across.", "The LO–TO splitting is from Born charges and ε∞ found by perturbation theory with PBEsol, on the crystal as relaxed in PBEsol, so the longitudinal modes and the highest frequency are less sure than the rest.", "The optical frequencies at Γ are without the shift of the longitudinal modes.", "The sums over the modes are given whether or not the crystal survives to each temperature, and leave out anharmonicity, thermal expansion and the spins' part.", "An instability between the calculated wavevectors could be missed, as could a weak one to a uniform strain.", "The Debye temperature is that of a Debye spectrum with the same mean frequency, and can lie far from the usual one, which rests on the sound waves.", "The dispersion's lines are in the reciprocal axes of the conventional cell, and run from Γ up to the wave that doubles the primitive cell. A point with * is interpolated, which is least sure for the lowest branches, and can make a real mode imaginary. At ζ = 0 the longitudinal modes have their shift for that direction. Only the lowest and the highest modes are listed, and … stands for the rest.", "Wavevectors q are in the reciprocal axes of the conventional cell.", "The values leave out spin–orbit coupling.", "The remaining notes are on the crystal's structure and ground state.", "The gap in r²SCAN is typically 20 to 30% too narrow, by our tests.", "r²SCAN can choose the wrong magnetic order, or give one to a crystal that really has none."], "caution": "The crystal's structure or ground state is in some doubt; see the notes after the results.", "structure": {"cell": {"a": 10.725, "b": 3.777, "c": 11.619}, "sites": [["Gd", "4c", 0.1239, 0.25, 0.2257], ["Gd", "4c", 0.131, 0.25, 0.5606], ["Hf", "4c", 0.1657, 0.25, 0.8884], ["O", "4c", 0.2325, 0.25, 0.0522], ["O", "4c", 0.2472, 0.25, 0.7331], ["O", "4c", 0.2635, 0.25, 0.3905], ["O", "4c", 0.4902, 0.25, 0.6509], ["O", "4c", 0.4988, 0.25, 0.1049]], "relaxed_in": "r²SCAN", "starting_structure": "a calculated one from the Alexandria database"}, "values": {"has_imaginary_modes": false, "highest_frequency_cm-1": 800, "optical_frequencies_at_gamma_cm-1": [55, 66, 66, 71, 72, 75, 78, 93, 95, 97, 98, 99, 101, 103, 105, 106, 110, 114, 119, 124, 124, 126, 143, 144, 150, 160, 163, 165, 174, 176, 179, 179, 192, 203, 207, 225, 230, 230, 234, 256, 257, 258, 265, 266, 272, 273, 278, 279, 289, 306, 330, 331, 344, 348, 350, 350, 353, 356, 367, 369, 370, 373, 374, 379, 391, 393, 397, 430, 431, 446, 446, 452, 471, 472, 492, 500, 517, 550, 550, 587, 607, 614, 646, 646, 648, 648, 658, 678, 683, 735, 737, 741, 747], "highest_longitudinal_frequency_at_gamma_cm-1": 764, "frequencies_at_zone_boundary_cm-1": {"q = (0, 0, 1/2)": [34, 34, 44, 44, 62, 62, 75, 75, 81, 81, 88, 88, 94, 94, 102, 102, 105, 105, 109, 109, 114, 114, 122, 122, 135, 135, 150, 150, 155, 155, 166, 166, 179, 179, 190, 190, 208, 208, 230, 230, 232, 232, 256, 256, 261, 261, 267, 267, 285, 285, 295, 295, 315, 315, 344, 344, 349, 349, 353, 353, 354, 354, 362, 362, 381, 381, 407, 407, 417, 417, 419, 419, 444, 444, 475, 475, 494, 494, 505, 505, 568, 568, 611, 611, 647, 647, 647, 647, 658, 658, 682, 682, 735, 735, 747, 747], "q = (1/2, 0, 0)": [37, 37, 41, 41, 71, 71, 74, 74, 76, 76, 80, 80, 88, 88, 106, 106, 108, 108, 113, 113, 118, 118, 119, 119, 131, 131, 143, 143, 162, 162, 173, 173, 184, 184, 193, 193, 198, 198, 232, 232, 233, 233, 259, 259, 262, 262, 266, 266, 280, 280, 286, 286, 332, 332, 338, 338, 342, 342, 361, 361, 364, 364, 372, 372, 377, 377, 395, 395, 395, 395, 431, 431, 451, 451, 469, 469, 486, 486, 513, 513, 550, 550, 606, 606, 646, 646, 648, 648, 660, 660, 674, 674, 736, 736, 761, 761], "q = (1/2, 0, 1/2)": [50, 50, 55, 55, 58, 58, 62, 62, 79, 79, 93, 93, 98, 98, 99, 99, 104, 104, 114, 114, 116, 116, 119, 119, 130, 130, 136, 136, 162, 162, 171, 171, 182, 182, 188, 188, 218, 218, 222, 222, 233, 233, 256, 256, 264, 264, 268, 268, 281, 281, 282, 282, 327, 327, 344, 344, 349, 349, 351, 351, 366, 366, 366, 366, 378, 378, 394, 394, 418, 418, 418, 418, 446, 446, 471, 471, 497, 497, 507, 507, 572, 572, 591, 591, 647, 647, 647, 647, 659, 659, 676, 676, 736, 736, 758, 758], "q = (0, 1/2, 0)": [91, 91, 100, 100, 103, 103, 105, 105, 110, 110, 112, 112, 112, 112, 115, 115, 122, 122, 133, 133, 146, 146, 155, 155, 171, 171, 180, 180, 181, 181, 186, 186, 189, 189, 195, 195, 213, 213, 218, 218, 247, 247, 256, 256, 273, 273, 278, 278, 283, 283, 283, 283, 303, 303, 304, 304, 330, 330, 337, 337, 351, 351, 365, 365, 384, 384, 394, 394, 409, 409, 412, 412, 473, 473, 476, 476, 506, 506, 507, 507, 568, 568, 569, 569, 587, 587, 593, 593, 643, 643, 653, 653, 796, 796, 799, 799], "q = (0, 1/2, 1/2)": [92, 92, 101, 101, 103, 103, 104, 104, 111, 111, 114, 114, 116, 116, 117, 117, 124, 124, 132, 132, 138, 138, 154, 154, 176, 176, 177, 177, 181, 181, 184, 184, 191, 191, 192, 192, 222, 222, 222, 222, 247, 247, 247, 247, 273, 273, 275, 275, 275, 275, 289, 289, 302, 302, 302, 302, 328, 328, 343, 343, 349, 349, 369, 369, 387, 387, 400, 400, 412, 412, 417, 417, 456, 456, 461, 461, 512, 512, 514, 514, 573, 573, 574, 574, 586, 586, 587, 587, 643, 643, 653, 653, 796, 796, 800, 800], "q = (1/2, 1/2, 1/2)": [96, 96, 96, 96, 106, 106, 106, 106, 110, 110, 110, 110, 115, 115, 115, 115, 133, 133, 133, 133, 143, 143, 143, 143, 175, 175, 175, 175, 183, 183, 183, 183, 191, 191, 191, 191, 224, 224, 224, 224, 247, 247, 247, 247, 271, 271, 271, 271, 278, 278, 278, 278, 315, 315, 315, 315, 338, 338, 338, 338, 349, 349, 349, 349, 392, 392, 392, 392, 418, 418, 418, 418, 458, 458, 458, 458, 513, 513, 513, 513, 574, 574, 574, 574, 586, 586, 586, 586, 648, 648, 648, 648, 798, 798, 798, 798], "q = (1/2, 1/2, 0)": [97, 97, 97, 97, 105, 105, 105, 105, 109, 109, 109, 109, 116, 116, 116, 116, 126, 126, 126, 126, 149, 149, 149, 149, 176, 176, 176, 176, 183, 183, 183, 183, 191, 191, 191, 191, 216, 216, 216, 216, 252, 252, 252, 252, 271, 271, 271, 271, 282, 282, 282, 282, 316, 316, 316, 316, 336, 336, 336, 336, 349, 349, 349, 349, 385, 385, 385, 385, 415, 415, 415, 415, 475, 475, 475, 475, 507, 507, 507, 507, 568, 568, 568, 568, 590, 590, 590, 590, 648, 648, 648, 648, 798, 798, 798, 798]}, "dispersion_cm-1": {"(ζ, 0, 0)": {"ζ = 0": [0, 0, 0, 55, 66, 66, 71, 72, 75, 78, 93, 97, 97, 98, 99, 103, 103, "…", 683, 735, 737, 747, 764], "ζ = 1/4*": [19, 21, 37, 56, 58, 67, 69, 72, 77, 80, 84, 89, 92, 99, 102, "…", 681, 736, 737, 753, 764], "ζ = 1/2": [37, 37, 41, 41, 71, 71, 74, 74, 76, 76, 80, 80, 88, 88, 106, 106, 108, 108, 113, 113, 118, 118, 119, 119, 131, 131, 143, 143, 162, 162, "…", 648, 648, 660, 660, 674, 674, 736, 736, 761, 761]}, "(0, ζ, 0)": {"ζ = 0": [0, 0, 0, 55, 66, 66, 71, 72, 75, 78, 93, 95, 97, 98, 99, 101, 103, "…", 704, 735, 737, 741, 747], "ζ = 1/4": [62, 66, 80, 82, 85, 90, 91, 93, 96, 98, 102, 102, 105, 105, 107, "…", 687, 774, 775, 776, 783], "ζ = 1/2": [91, 91, 100, 100, 103, 103, 105, 105, 110, 110, 112, 112, 112, 112, 115, 115, 122, 122, 133, 133, 146, 146, 155, 155, 171, 171, 180, 180, 181, 181, "…", 593, 593, 643, 643, 653, 653, 796, 796, 799, 799]}, "(0, 0, ζ)": {"ζ = 0": [0, 0, 0, 55, 66, 66, 71, 72, 75, 79, 93, 95, 97, 98, 99, 101, 103, "…", 684, 735, 737, 741, 751], "ζ = 1/4*": [17, 23, 36, 50, 61, 67, 69, 71, 78, 84, 91, 93, 97, 99, 101, "…", 683, 735, 736, 743, 750], "ζ = 1/2": [34, 34, 44, 44, 62, 62, 75, 75, 81, 81, 89, 89, 94, 94, 102, 102, 105, 105, 109, 109, 114, 114, 122, 122, 135, 135, 150, 150, 155, 155, "…", 647, 647, 657, 657, 682, 682, 735, 735, 747, 747]}}, "density_of_states": {"bin_width_cm-1": 40, "percent_of_modes": [0, 4, 14, 9, 11, 4, 9, 6, 8, 6, 4, 3, 5, 0, 6, 2, 3, 1, 1, 3]}, "mean_frequency_cm-1": 316, "mean_frequency_by_element_cm-1": {"Gd": 134, "Hf": 182, "O": 415}, "debye_temperature_of_the_mean_frequency_K": 606, "widest_gap_cm-1": 31, "branch_groups": [{"branches": 80, "range_cm-1": [0, 525], "kinetic_energy_percent": {"O": 56, "Gd": 30, "Hf": 14}}, {"branches": 12, "range_cm-1": [550, 704], "kinetic_energy_percent": {"O": 95}}, {"branches": 4, "range_cm-1": [735, 800], "kinetic_energy_percent": {"O": 98}}], "zero_point_energy_meV_per_atom": 58.7, "vibrational_free_energy_meV_per_atom": {"50 K": 58, "100 K": 56, "200 K": 45, "298 K": 26, "600 K": -71, "1000 K": -256}, "vibrational_entropy_J_per_K_mol_atoms": {"50 K": 1.7, "100 K": 6.3, "200 K": 15.3, "298 K": 22.6, "600 K": 38.0, "1000 K": 50.3}, "isochoric_heat_capacity_J_per_K_mol_atoms": {"50 K": 3.9, "100 K": 9.5, "200 K": 16.6, "298 K": 20.0, "600 K": 23.4, "1000 K": 24.4}, "isochoric_specific_heat_at_298_K_J_per_g_K": 0.279, "mean_on_site_force_constant_N_per_m": {"Gd": 199, "Hf": 527, "O": 190}, "rms_displacement_along_one_axis_at_298_K_Å": {"Gd": 0.066, "Hf": 0.058, "O": 0.082}, "rms_displacement_along_one_axis_at_0_K_Å": {"Gd": 0.031, "Hf": 0.027, "O": 0.056}, "rms_displacement_by_axis_at_298_K_Å": {"Gd": {"a": 0.068, "b": 0.064, "c": 0.066}, "Hf": {"a": 0.058, "b": 0.057, "c": 0.06}, "O": {"a": 0.083, "b": 0.078, "c": 0.085}}}, "ground_state": {"method": "r²SCAN", "program": "dft", "energy_above_hull_meV_per_atom": 49, "magnetic_order": "antiferromagnetic", "kind_of_order_is_decided_in_this_method": false}, "notes_on_the_results": {"notes": ["The zone's boundary is listed only where a wave doubles the cell. The softest mode there has 53% of its kinetic energy on Gd, 33% on Hf and 14% on O, and moves the atoms mostly along a.", "The forces are those of its calculated antiferromagnetic order at 0 K.", "The remaining notes are on the crystal's structure and ground state.", "The magnetic order is undecided, since the lowest states are too close to rank with confidence."]}, "run_times": {"this_property": ["r²SCAN single point, 129 runs (spin-polarised): from 46 s (32 atoms, 32 k-points) to 3.5 min (64 atoms, 16 k-points) on 16 vCPUs (AMD EPYC), summing to 4.0 h.", "r²SCAN single point, 49 runs (128 atoms, spin-polarised): from 2.8 min (2×2×2 k-mesh) to 5.8 min (8 k-points) on 16 vCPUs, summing to 3.5 h.", "PBEsol single point (32 atoms, 20 k-points, spin-polarised): 66 s on 4 vCPUs (AMD EPYC).", "PBEsol single point (32 atoms, 90 k-points, spin-polarised): 52 s on 16 vCPUs (AMD EPYC).", "PBEsol relaxation (32 atoms, 20 k-points, spin-polarised, 6 steps): 41 s on 16 vCPUs (AMD EPYC).", "PBEsol single point with band energies, 2 runs (32 atoms, 90 k-points, spin-polarised): 1.8 min (bands at 12 k-points) and 2.0 min (bands at 63 k-points) on 16 vCPUs (AMD EPYC).", "PBEsol DFPT permittivity and Born charges with their ground state (32 atoms, 20 k-points, 160-point k-mesh for the field's response in a reduced basis, spin-polarised): 11 min on 16 vCPUs (AMD EPYC).", "phonopy, phonon spectrum and thermal properties from given force constants (32 atoms): 7 s on 4 vCPUs (AMD EPYC).", "phonopy, phonon density of states from given force constants (32 atoms): 2 s on 4 vCPUs (Intel Xeon).", "phonopy, phonon dispersion from given force constants (32 atoms): 2 s on 4 vCPUs (AMD EPYC).", "Together these used 124 vCPU-hours."]}}